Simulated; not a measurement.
{"formula": "Be2(BO3)(OH)·H2O", "space_group": "P1", "property": "electronic permittivity and Born charges", "method": {"name": "HSE06 perturbation theory, with the ions held, on the structure from r²SCAN+rVV10", "program": "dft", "known_error": "In our tests of HSE06 on 19 crystals without moments, the electronic permittivity was typically 2% from the measured one, and at worst 35% too low, but no tested crystal was molecular or hydrogen-bonded."}, "notes": ["The indices and the reflectance, at normal incidence, hold well below the gap and above the vibrations, and the polarisability is by Clausius and Mossotti's relation. A single permittivity is a mean over directions, and the single index and the reflectance follow from the mean electronic permittivity. The principal indices are listed lowest first, and the birefringence is their spread.", "Tensors have x along a and y in the plane of a and b, and a Born tensor is that of the atom at its site's listed position, with a row for each direction of the field. An element's sites are numbered in the structure's order.", "The structure's stability wasn't tested in HSE06.", "The remaining notes are on the crystal's structure and ground state.", "The gap in r²SCAN+rVV10 is typically 20 to 30% too narrow, by our tests."], "structure": {"cell": {"a": 4.413, "b": 4.427, "c": 5.241, "alpha": 91.36, "beta": 91.08, "gamma": 119.84}, "sites": [["Be", "1a", 0, 0, 0], ["Be", "1a", 0.3391, 0.678, 0.2064], ["H", "1a", 0.1253, 0.8639, 0.6099], ["H", "1a", 0.2359, 0.4684, 0.583], ["H", "1a", 0.7478, 0.8681, 0.6072], ["B", "1a", 0.6704, 0.3404, 0.0981], ["O", "1a", 0.3456, 0.6987, 0.5123], ["O", "1a", 0.3617, 0.0321, 0.1011], ["O", "1a", 0.6708, 0.6499, 0.101], ["O", "1a", 0.9797, 0.3398, 0.0917], ["O", "1a", 0.9941, 0.9798, 0.6845]], "relaxed_in": "r²SCAN+rVV10", "starting_structure": "a calculated one from the Open Quantum Materials Database"}, "values": {"electronic_permittivity": 2.38, "refractive_index": 1.54, "principal_refractive_indices": [1.472, 1.56, 1.59], "birefringence": 0.117, "reflectance_below_the_gap": 0.045, "electronic_polarisability_Å3_per_formula_unit": 6.66, "electronic_permittivity_tensor": [[2.53, 0, 0], [0, 2.43, 0.02], [0, 0.02, 2.17]], "born_charges_e": [{"site": "Be1", "mean": 1.84, "tensor": [[1.88, -0.13, -0.02], [0.14, 1.91, 0.03], [-0.02, 0.02, 1.73]]}, {"site": "Be2", "mean": 1.82, "tensor": [[1.86, 0.14, -0.02], [-0.13, 1.86, 0.01], [-0.02, -0.01, 1.75]]}, {"site": "H1", "mean": 0.78, "tensor": [[1.34, -0.51, -0.43], [-0.48, 0.48, 0.15], [-0.46, 0.17, 0.53]]}, {"site": "H2", "mean": 0.47, "tensor": [[0.29, 0.01, 0.01], [0.01, 0.71, -0.12], [0, -0.11, 0.43]]}, {"site": "H3", "mean": 0.75, "tensor": [[1.27, 0.47, 0.39], [0.45, 0.47, 0.13], [0.42, 0.14, 0.52]]}, {"site": "B", "mean": 2.07, "tensor": [[2.75, 0.01, -0.04], [0.01, 2.76, 0.01], [-0.02, 0.01, 0.71]]}, {"site": "O1", "mean": -1.46, "tensor": [[-1.72, -0.02, 0.03], [0.03, -1.14, -0.08], [0.02, -0.13, -1.53]]}, {"site": "O2", "mean": -1.61, "tensor": [[-1.8, -0.31, -0.18], [-0.33, -2.15, 0.11], [-0.18, 0.12, -0.89]]}, {"site": "O3", "mean": -1.63, "tensor": [[-1.8, 0.3, 0.22], [0.3, -2.15, 0.1], [0.22, 0.11, -0.95]]}, {"site": "O4", "mean": -1.63, "tensor": [[-2.32, 0.01, 0], [0.01, -1.63, -0.24], [0.01, -0.24, -0.92]]}, {"site": "O5", "mean": -1.41, "tensor": [[-1.75, 0.04, 0.03], [0, -1.11, -0.1], [0.03, -0.07, -1.37]]}]}, "measured": ["Measured on Be2(BO3)(OH)(H2O) (berborite): refractive index 1.58 (at 589 nm)."], "ground_state": {"method": "r²SCAN+rVV10", "program": "dft", "energy_above_hull_meV_per_atom": 0, "magnetic_order": "none"}, "notes_on_the_results": {"notes": ["Light that passes straight through the layers has indices of 1.559 and 1.590, which differ by 0.030."]}, "run_times": {"this_property": ["HSE06 single point (11 atoms, 48 k-points): 11 s on 16 vCPUs (AMD EPYC).", "HSE06 DFPT permittivity and Born charges with their ground state (11 atoms, 48 k-points, further k-points of its own for the field's response): 21 s on 16 vCPUs (AMD EPYC).", "Together these used 8.5 vCPU-minutes."]}}